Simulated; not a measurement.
{"formula": "Mg3IrO6", "space_group": "R-3", "property": "band gap", "method": {"name": "HSE06, without phonons or spin–orbit coupling", "program": "dft", "known_error": "In our one test on a magnet of a 4d or 5d metal HSE06's gap was about 2 eV wider than the measured one, and in 44 magnetic insulators of 3d metals it missed by 0.7 eV on average."}, "notes": ["Spin–orbit coupling, which is left out, may change this gap.", "Coordinates of k are in the reciprocal axes of the conventional cell.", "The remaining notes are on the crystal's structure and ground state.", "The magnetic orders were compared without spin–orbit coupling, which is strong on Ir, and can change which is lowest.", "r²SCAN can choose the wrong magnetic order, or give one to a crystal that really has none."], "values": {"band_gap_eV": 1.94, "gap_type": "direct", "valence_top_at": "zone-boundary point k = (0.5, 0, 0.5)", "conduction_bottom_at": "zone-boundary point k = (0.5, 0, 0.5)", "least_direct_gap_eV": 1.94, "band_gap_with_spin_orbit_eV": null}, "structure": {"cell": {"a": 8.58, "c": 10.181}, "sites": [["Mg", "18f", 0.0423, 0.2677, 0.2072], ["Ir", "3a", 0, 0, 0], ["Ir", "3b", 0, 0, 0.5], ["O", "18f", 0.024, 0.1868, 0.8837], ["O", "18f", 0.0241, 0.2005, 0.3991]], "relaxed_in": "r²SCAN", "starting_structure": "a calculated one from the Alexandria database"}, "ground_state": {"method": "r²SCAN", "program": "dft", "energy_above_hull_meV_per_atom": 27, "band_gap_eV": 0.79, "band_gap_with_spin_orbit_eV": 0.45, "magnetic_order": "ferrimagnetic"}, "notes_on_the_results": {"notes": ["Both edges belong to the spin of the negative moments.", "The valence bands are as high at the zone-boundary point k = (0, 1, 0.5), to within 0.01 eV.", "HSE06 with spin–orbit coupling isn't set up here for magnets. The change that the coupling makes in r²SCAN would leave a gap of 1.60 eV, but what it does to this partly filled shell there needn't hold in HSE06.", "The remaining notes are on the crystal's structure and ground state.", "Its opposed Ir moments are equal, as in an antiferromagnet, and it counts as ferrimagnetic only because no symmetry relates their sites."]}, "run_times": {"this_property": ["HSE06 single point (20 atoms, 32 k-points, spin-polarised): 70 s on 16 vCPUs (AMD EPYC)."]}}